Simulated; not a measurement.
{"formula": "Y3FeSn3", "space_group": "C2/m", "property": "Mössbauer parameters", "of": {"nucleus": "119Sn"}, "method": {"name": "r²SCAN", "program": "dft", "known_error": "In our tests its isomer shifts missed 27 measured ones by 0.12 mm/s on average, and its splittings were typically a quarter off, and too large for tin(II)."}, "notes": ["The parameters are for atoms at rest. Velocities are for the γ ray of 23.87 keV. The splitting has the sign of eQVzz, for the excited level's tabulated quadrupole moment Q of −132 mb (Stone, IAEA, INDC(NDS)-0833, 2021). A site's number counts its element's sites in the structure's order.", "The hyperfine field rests on the calculated magnetic order, leaves out its orbital and dipolar parts, and isn't given as a value. At Sb in Pd₂MnSb it was 15% too large (Phys. Rev. C 13, OSTI 7362589).", "The isomer shift is against CaSnO₃ or SnO₂, from the density at the nucleus by a straight line that is fitted to the measured shifts of 27 sites. How well it ranks similar crystals hasn't been tested.", "Spin–orbit coupling is left out, which can move the gradients at and beside Sn. In our tests it moved some heavy elements' by next to nothing, and Bi's in Bi₂Se₃ by over half.", "The gradients are those of the magnetic state, whose order, uneven filling of the orbitals or slight distortion can give a site a gradient or an asymmetry that the structure's symmetry forbids.", "The remaining notes are on the crystal's structure and ground state.", "r²SCAN puts the magnetic metals Cr, Fe and Co too low in energy beside many of their compounds, so one that has been made can seem unstable, most of all where that element is among its competing phases.", "r²SCAN can give a metal moments that are too large, or that the real one lacks, and can choose the wrong order."], "caution": "The crystal's structure or ground state is in some doubt; see the notes after the results.", "structure": {"cell": {"a": 11.286, "b": 4.489, "c": 14.824, "beta": 110.08}, "sites": [["Y", "4i", 0.0294, 0, 0.3825], ["Y", "4i", 0.0931, 0, 0.919], ["Y", "4i", 0.2441, 0, 0.2286], ["Fe", "4i", 0.263, 0, 0.596], ["Sn", "4i", 0.3568, 0, 0.4518], ["Sn", "4i", 0.367, 0, 0.9253], ["Sn", "4i", 0.4636, 0, 0.7602]], "relaxed_in": "r²SCAN", "starting_structure": "a guess, made by putting other elements into a known structure and scaling its cell"}, "values": {"sites": {"Sn1": {"isomer_shift_mm_per_s": 1.73, "quadrupole_splitting_mm_per_s": -1.21, "Vzz_1e21_V_per_m2": 14.4, "asymmetry": 0.25, "Vzz_axis": "at 64° to its shortest bond (to Fe)", "contact_hyperfine_field_T": null}, "Sn2": {"isomer_shift_mm_per_s": 1.89, "quadrupole_splitting_mm_per_s": 1.17, "Vzz_1e21_V_per_m2": -13.6, "asymmetry": 0.49, "Vzz_axis": "along b", "contact_hyperfine_field_T": null}, "Sn3": {"isomer_shift_mm_per_s": 1.78, "quadrupole_splitting_mm_per_s": -1.2, "Vzz_1e21_V_per_m2": 14.4, "asymmetry": 0.12, "Vzz_axis": "towards a neighbouring Sn", "contact_hyperfine_field_T": null}}, "mean_isomer_shift_mm_per_s": 1.8}, "ground_state": {"method": "r²SCAN", "program": "dft", "energy_above_hull_meV_per_atom": 83, "magnetic_order": "antiferromagnetic"}, "notes_on_the_results": {"notes": ["At Sn1 the calculation gives a contact hyperfine field of size 2.1 T.", "At Sn2 the calculation gives a contact hyperfine field of size 4.1 T.", "At Sn3 the calculation gives a contact hyperfine field of size 1.6 T.", "By Löwdin's projections, Sn1's valence shell holds 1.39 s and 3.29 p electrons, of which the p orbital along the axis of Vzz holds 0.97 electrons, and the two across it 1.16 each on average; Sn2's valence shell holds 1.35 s and 3.09 p electrons, of which the p orbital along the axis of Vzz holds 1.16 electrons, and the two across it 0.97 each on average; Sn3's valence shell holds 1.35 s and 3.25 p electrons, of which the p orbital along the axis of Vzz holds 0.93 electrons, and the two across it 1.16 each on average. These counts move charge from anions to cations, so they compare only between sites with like neighbours, and to about 0.03 electron. In our tests such counts followed large changes of a gradient, but not always those of about 10%. In a few test crystals an s electron was worth about +3.6 mm/s of shift, and a p electron −0.4.", "The remaining notes are on the crystal's structure and ground state.", "A non-collinear magnetic order, of which none was calculated, is likely to be lower.", "In its magnetic order, a distortion shifts atoms by up to 0.04 Å, which is averaged out in the structure that is given."]}, "run_times": {"this_property": ["r²SCAN single point with electric field gradients, 2 runs (28 atoms, spin-polarised): 7.9 min (84 k-points) and 9.3 min (162 k-points) on 16 vCPUs (Intel Xeon).", "r²SCAN single point (28 atoms, 144 k-points, spin-polarised): 5.0 min on 16 vCPUs (AMD EPYC).", "Together these used 5.9 vCPU-hours."]}}